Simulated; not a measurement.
{"formula": "Ba4Cu", "space_group": "I4/m", "property": "electric field gradients and quadrupole couplings", "method": {"name": "r²SCAN", "program": "dft", "known_error": "These runs use the DFT code's usual PAW data, as the ground state did."}, "notes": ["The gradients are for atoms at rest. Vzz is the tensor's principal value of largest size. A coupling is the size of eQVzz/h, for the isotope's tabulated quadrupole moment Q (Stone, IAEA, INDC(NDS)-0833, 2021).", "The gradients are those of the magnetic state, whose order, uneven filling of the orbitals or slight distortion can give a site a gradient or an asymmetry that the structure's symmetry forbids. Where it makes a site's atoms differ, the largest is given. An NQR line leaves out the hyperfine field of that order, which would split it."], "caution": "Some of these results are doubtful; see the notes after them.", "values": {"sites": {"Ba": {"Vzz_1e21_V_per_m2": -3.76, "asymmetry": 0.72, "isotope": "137Ba", "quadrupole_coupling_size_MHz": 21.4, "highest_NQR_line_MHz": 11.6}, "Cu": {"Vzz_1e21_V_per_m2": -0.71, "asymmetry": 0.0, "Vzz_axis": "along c", "isotope": "63Cu", "quadrupole_coupling_size_MHz": 3.79, "highest_NQR_line_MHz": 1.89}}}, "structure": {"cell": {"a": 10.87, "c": 4.184}, "sites": [["Ba", "8h", 0.2529, 0.4461, 0], ["Cu", "2a", 0, 0, 0]], "relaxed_in": "r²SCAN", "starting_structure": "a guess, made by putting other elements into a known structure and scaling its cell"}, "ground_state": {"method": "r²SCAN", "program": "dft", "energy_above_hull_meV_per_atom": null, "magnetic_order": "antiferromagnetic", "kind_of_order_is_decided_in_this_method": false}, "notes_on_the_results": {"notes": ["By Löwdin's projections in the DFT code, Cu's d orbitals hold 9.79 electrons, and dxy + dx²−y² − (dxz + dyz)/2 − dz² is 0.00, with z along the axis of Vzz. These counts move charge from anions to cations, so they compare only between sites with like neighbours, and to about 0.03 electron. A positive imbalance makes Vzz more positive, but uneven p orbitals, which aren't counted, often outweigh it.", "At Ba, a coarser mesh of k-points may change the gradient by up to a quarter, or by 0.04 × 10²¹ V/m² where it is small.", "The remaining notes are on the crystal's structure and ground state.", "The magnetic order is undecided, since the lowest states are too close to rank with confidence. Only some starts reach its moments, and DFT often gives such a metal moments that the real one lacks, so this one's may not be real.", "We don't give the energy above the hull, which is in doubt."]}, "run_times": {"this_property": ["r²SCAN single point with electric field gradients (10 atoms, 832 k-points, spin-polarised): 2.9 min on 16 vCPUs (Intel Xeon).", "r²SCAN single point with electric field gradients on a coarser k-mesh as a check (10 atoms, 360 k-points, spin-polarised): 79 s on 16 vCPUs (Intel Xeon).", "r²SCAN single point, 2 runs (10 atoms, 192 k-points, spin-polarised): 94 s to 5.4 min each on 16 vCPUs (Intel Xeon).", "Together these used 3.0 vCPU-hours."]}}